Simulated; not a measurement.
{"material": "amorphous SiO₂/largely crystalline HfO₂ with an oxide layer of 75% Sn and 25% Tc", "family": "dipole layers between amorphous silica and largely crystalline hafnia", "design": {"dopant": "Tc", "codopant": "Sn", "share": 75}, "added_cations_1e14_per_cm2": {"Sn": 5.44, "Tc": 1.81}, "method": "Learned potentials made this structure. NEP89 quenched the two films, and PET-MAD relaxed them, and then, with every mass set to 25 u, melted the middle of the stack at 5000 K, held it at 3200 K for 4.5 ps, cooled it to 1400 K in 9 ps and then to 100 K, and relaxed it. r²SCAN at 500 eV (PAW, Γ point, dipole correction) then relaxed it for up to 12 steps, towards 0.12 eV/Å. Atoms tagged 0 stayed where the potentials put them, and those tagged 2 moved as one body. The undoped stacks' and crystalline oxides' values were calculated beforehand in the DFT code, with the same PAW files. A threshold shift is the vacuum step of a blank, which is the same stack with a layer of HfO₂, less this stack's. In trials with Tc alone, no chain of bonds joined the silica to the hafnia in 8 of 11 cells. The shift of such a cell is that of two separate faces with the oxide between them, and not of a bonded gate stack.", "check_against_measurements": "This method missed its check: for six elements, differences between mean shifts were 0.32 V off, where 0.25 was allowed and predicting no change gives 0.44. That supports a large change's direction, and not its size. The other quantities are unchecked. No measured shift was compared for Sn. No measured shift was compared for Tc.", "limits": "There is no silicon channel, gate metal or fixed charge, and the layer was put at the interface by hand. The potentials have no explicit long-range electrostatics. PET-MAD's energies favour large dipoles more than r²SCAN's do, so it probably exaggerates differences between layers. The slab's free faces can set its gap. The melt's height is fixed by an assumed volume for each oxide, which the added thickness mostly repeats.", "note": "This is one small glass. Its step scatters from glass to glass by 0.6 to 1.2 V, depending on the layer, so only the mean of many is a prediction. A state's shares are as the DFT code divides it among the atoms, and another division would give other shares.", "zero_of_the_shifts": "The blank only adds HfO₂ to HfO₂, which should shift nothing, yet its vacuum step lies 0.26 ± 0.05 V from that of the stack with no layer, for an unknown cause. So the zero of these shifts is unsure by about that much, and those from the blank were mostly more negative than the measured ones.", "threshold_shift_of_all_cells_V": {"mean": 0.016, "standard_error": 0.079, "cells": 110, "mean_from_the_stack_with_no_layer": 0.303}, "r2SCAN": {"vacuum_step_hafnia_less_silica_eV": -0.921, "slab_gap_eV": 1.067, "highest_filled_state_shares": {"Si": 0.0, "O": 0.95, "Hf": 0.04, "Sn": 0.01, "Tc": 0.0}, "lowest_empty_state_shares": {"Si": 0.01, "O": 0.49, "Hf": 0.0, "Sn": 0.01, "Tc": 0.49}, "threshold_shift_V": -0.679, "largest_force_left_eV_per_angstrom": 0.334, "dopants": {"Sn": {"effective_coordination_number": 5.08, "oxygen_bond_angstrom": 2.042, "share_of_its_oxygens_on_Si": 0.19, "share_of_its_oxygens_on_Hf": 0.74}, "Tc": {"effective_coordination_number": 3.93, "oxygen_bond_angstrom": 1.73, "share_of_its_oxygens_on_Si": 0.12, "share_of_its_oxygens_on_Hf": 0.12}}, "Si_O_Si_bridges": 45, "oxygens_on_one_Si": 6, "O_O_bonds": 0}, "structure_from_the_learned_potentials": {"cell_angstrom": [10.5, 10.5, 30.0], "elements": "Si Si Si Si O Si O O O O O O O O Si O Si O O O O Si Si O Si O Si Si O Si O Si O O Si O O Si Si O Si O O O Si O Si O O O O O O O O Si O O O Si O O O O O O Si O O O Si O O O O Hf Hf Hf O O Hf O Hf O Hf O O Hf O O Hf Hf O O Hf Hf O O Hf Hf O O O O Hf O O Hf O Hf O O Hf O O O O O O O Hf O O O O Hf Hf O O O O O Hf Hf O O O O O O O O Hf Hf O O Sn O O O Tc O Sn O O O O O O Sn O Sn O Sn O Sn O O O O Tc", "tags": "101101010100101010011001100100000010100100011100110111110010110101011110122222222111122111122121111111221112212121212212111211212211122212122222111111111111111111111111111", "positions_angstrom": [[5.203, 9.776, 11.665], [0.029, 0.477, 6.195], [4.007, 1.782, 11.469], [1.367, 1.102, 9.863], [0.359, 4.674, 5.556], [9.199, 2.432, 10.993], [9.82, 3.483, 7.578], [8.373, 1.144, 11.536], [0.684, 6.24, 7.765], [6.783, 9.49, 11.794], [0.181, 1.954, 5.543], [3.672, 9.9, 7.847], [10.202, 7.494, 10.17], [10.15, 7.222, 5.567], [4.425, 3.888, 9.486], [7.643, 7.976, 5.645], [10.319, 6.178, 9.171], [6.54, 6.491, 7.443], [8.519, 3.264, 5.275], [4.869, 10.186, 10.115], [1.424, 8.516, 12.002], [5.299, 6.483, 8.455], [2.772, 0.63, 7.246], [4.896, 2.581, 10.357], [8.208, 10.064, 11.259], [7.267, 3.893, 7.497], [9.726, 9.904, 8.716], [1.948, 4.983, 11.063], [4.418, 3.445, 7.946], [9.18, 8.419, 6.071], [9.658, 9.838, 5.395], [4.358, 3.107, 6.376], [4.987, 6.878, 5.364], [2.139, 1.494, 8.474], [9.416, 6.64, 14.34], [1.559, 10.446, 6.403], [4.189, 8.557, 12.074], [0.732, 6.16, 6.135], [6.57, 6.749, 5.854], [5.279, 7.969, 9.045], [3.713, 6.039, 6.027], [9.44, 8.628, 7.69], [3.912, 6.239, 7.631], [9.315, 3.389, 12.274], [4.15, 9.116, 9.147], [2.739, 6.352, 11.447], [8.556, 4.02, 8.452], [9.779, 0.637, 7.639], [4.816, 0.69, 12.356], [10.07, 6.892, 12.86], [2.232, 6.563, 5.634], [0.187, 2.068, 10.407], [5.327, 5.265, 9.557], [9.383, 9.245, 11.996], [8.375, 3.155, 9.798], [10.395, 8.019, 11.736], [7.074, 5.351, 5.204], [8.817, 5.601, 8.775], [9.178, 8.461, 18.951], [9.993, 3.36, 5.966], [0.604, 5.16, 10.174], [2.566, 1.184, 10.986], [3.708, 4.437, 5.679], [0.603, 10.155, 9.593], [3.584, 1.677, 6.287], [1.597, 4.255, 12.463], [7.146, 3.866, 5.872], [2.946, 4.15, 10.098], [2.859, 8.437, 9.838], [8.418, 9.903, 9.657], [2.816, 7.964, 11.393], [5.812, 2.971, 5.642], [7.475, 3.566, 16.104], [0.768, 6.734, 24.743], [7.772, 6.733, 24.736], [4.271, 0.115, 23.265], [6.02, 2.779, 24.366], [7.771, 0.117, 23.267], [6.021, 4.25, 22.973], [9.523, 6.778, 22.78], [9.52, 2.779, 24.373], [3.105, 4.013, 15.119], [4.344, 9.942, 19.227], [0.672, 2.908, 20.743], [9.526, 3.814, 16.641], [6.022, 6.777, 22.78], [9.522, 4.25, 22.982], [0.869, 4.472, 19.371], [5.878, 0.878, 19.06], [4.312, 5.712, 21.104], [9.517, 1.727, 20.636], [7.771, 5.364, 23.263], [7.767, 3.927, 24.793], [0.933, 5.552, 21.134], [0.771, 5.366, 23.269], [5.818, 7.714, 17.528], [4.308, 2.93, 20.681], [4.035, 8.271, 20.501], [9.337, 7.342, 20.807], [2.476, 1.744, 20.627], [2.45, 3.168, 19.069], [9.703, 0.484, 18.996], [2.518, 1.53, 22.783], [2.52, 9.503, 22.982], [4.187, 4.312, 19.18], [1.107, 8.125, 18.033], [0.718, 0.394, 21.144], [0.769, 0.117, 23.269], [6.023, 1.527, 22.783], [5.995, 7.31, 20.754], [2.517, 6.781, 22.785], [6.188, 8.883, 19.373], [4.271, 5.365, 23.264], [7.686, 5.767, 21.123], [4.272, 6.732, 24.739], [6.313, 3.48, 19.129], [9.52, 9.501, 22.977], [4.272, 3.924, 24.791], [4.254, 0.451, 21.13], [6.022, 9.499, 22.976], [6.177, 1.97, 20.741], [7.761, 0.526, 20.984], [7.713, 8.26, 21.265], [0.77, 1.484, 24.744], [9.565, 5.903, 19.367], [7.755, 10.097, 18.581], [2.521, 2.779, 24.369], [0.436, 5.099, 17.354], [7.769, 9.175, 24.793], [0.768, 9.177, 24.794], [9.949, 7.575, 15.532], [2.396, 0.2, 19.214], [2.543, 6.917, 20.696], [2.52, 8.029, 24.37], [4.271, 9.174, 24.793], [0.771, 3.927, 24.796], [7.978, 3.067, 20.893], [7.771, 1.484, 24.742], [0.796, 8.164, 20.766], [4.27, 1.482, 24.738], [2.521, 4.251, 22.98], [9.52, 1.53, 22.786], [6.021, 8.027, 24.366], [9.52, 8.028, 24.366], [4.636, 3.624, 17.343], [7.691, 1.211, 17.332], [10.019, 7.037, 17.471], [5.424, 6.382, 16.146], [9.45, 3.366, 18.677], [4.158, 8.685, 17.68], [3.473, 0.102, 15.71], [2.054, 9.808, 16.082], [6.915, 5.387, 15.514], [4.323, 0.785, 17.154], [2.607, 5.694, 19.1], [2.998, 1.402, 14.661], [5.408, 2.158, 15.118], [9.86, 5.084, 14.743], [6.121, 6.214, 19.01], [0.652, 9.6, 19.315], [7.292, 8.911, 17.06], [0.175, 3.653, 13.632], [8.371, 5.697, 17.075], [7.895, 4.652, 19.464], [0.019, 2.667, 15.299], [6.048, 2.251, 17.261], [5.536, 4.548, 14.045], [4.492, 9.574, 14.846], [3.826, 2.957, 12.625], [7.806, 6.528, 14.193], [4.366, 3.286, 14.312]]}, "structure_after_r2SCAN": {"cell_angstrom": [10.5, 10.5, 30.0], "elements": "Si Si Si Si O Si O O O O O O O O Si O Si O O O O Si Si O Si O Si Si O Si O Si O O Si O O Si Si O Si O O O Si O Si O O O O O O O O Si O O O Si O O O O O O Si O O O Si O O O O Hf Hf Hf O O Hf O Hf O Hf O O Hf O O Hf Hf O O Hf Hf O O Hf Hf O O O O Hf O O Hf O Hf O O Hf O O O O O O O Hf O O O O Hf Hf O O O O O Hf Hf O O O O O O O O Hf Hf O O Sn O O O Tc O Sn O O O O O O Sn O Sn O Sn O Sn O O O O Tc", "tags": "101101010100101010011001100100000010100100011100110111110010110101011110122222222111122111122121111111221112212121212212111211212211122212122222111111111111111111111111111", "positions_angstrom": [[5.197, 9.836, 11.667], [0.029, 0.477, 6.195], [3.976, 1.836, 11.487], [1.362, 1.112, 9.86], [0.359, 4.674, 5.556], [9.22, 2.469, 10.989], [9.82, 3.483, 7.578], [8.386, 1.188, 11.53], [0.684, 6.24, 7.765], [6.78, 9.562, 11.801], [0.181, 1.954, 5.543], [3.672, 9.9, 7.847], [10.204, 7.566, 10.084], [10.15, 7.222, 5.567], [4.421, 3.903, 9.479], [7.643, 7.976, 5.645], [10.304, 6.206, 9.15], [6.54, 6.491, 7.443], [8.519, 3.264, 5.275], [4.895, 10.214, 10.105], [1.405, 8.499, 12.004], [5.299, 6.483, 8.455], [2.772, 0.63, 7.246], [4.877, 2.609, 10.37], [8.203, 10.118, 11.248], [7.267, 3.893, 7.497], [9.726, 9.904, 8.716], [1.96, 5.051, 11.007], [4.418, 3.445, 7.946], [9.18, 8.419, 6.071], [9.658, 9.838, 5.395], [4.358, 3.107, 6.376], [4.987, 6.878, 5.364], [2.139, 1.494, 8.474], [9.223, 6.686, 14.123], [1.559, 10.446, 6.403], [4.184, 8.615, 12.071], [0.732, 6.16, 6.135], [6.57, 6.749, 5.854], [5.26, 7.968, 9.05], [3.713, 6.039, 6.027], [9.44, 8.628, 7.69], [3.912, 6.239, 7.631], [9.39, 3.425, 12.255], [4.161, 9.141, 9.155], [2.792, 6.398, 11.37], [8.556, 4.02, 8.452], [9.779, 0.637, 7.639], [4.784, 0.741, 12.361], [9.949, 6.879, 12.678], [2.232, 6.563, 5.634], [0.186, 2.09, 10.367], [5.338, 5.265, 9.551], [9.394, 9.295, 11.955], [8.371, 3.177, 9.804], [10.376, 8.056, 11.658], [7.074, 5.351, 5.204], [8.817, 5.601, 8.775], [8.854, 8.867, 18.333], [9.993, 3.36, 5.966], [0.597, 5.218, 10.16], [2.55, 1.208, 10.993], [3.708, 4.437, 5.679], [0.596, 10.165, 9.598], [3.584, 1.677, 6.287], [1.606, 4.381, 12.427], [7.146, 3.866, 5.872], [2.932, 4.181, 10.054], [2.848, 8.521, 9.851], [8.406, 9.938, 9.643], [2.819, 8.008, 11.39], [5.812, 2.971, 5.642], [7.312, 3.953, 15.585], [0.648, 7.422, 24.257], [7.651, 7.421, 24.25], [4.151, 0.802, 22.779], [5.9, 3.467, 23.88], [7.65, 0.804, 22.781], [5.9, 4.938, 22.487], [9.402, 7.466, 22.294], [9.399, 3.466, 23.886], [2.6, 4.14, 14.973], [4.225, 10.632, 18.837], [0.636, 3.534, 20.326], [9.238, 3.926, 16.393], [5.902, 7.465, 22.294], [9.401, 4.938, 22.495], [0.839, 5.032, 18.94], [5.809, 1.541, 18.536], [4.158, 6.382, 20.617], [9.434, 2.32, 20.158], [7.651, 6.052, 22.776], [7.646, 4.614, 24.307], [0.926, 6.168, 20.676], [0.651, 6.054, 22.782], [5.466, 8.462, 16.991], [4.249, 3.672, 20.22], [3.862, 8.964, 20.099], [9.112, 8.042, 20.329], [2.392, 2.443, 20.172], [2.447, 3.785, 18.56], [9.619, 0.918, 18.555], [2.397, 2.218, 22.297], [2.399, 10.19, 22.496], [4.157, 5.092, 18.72], [0.971, 8.454, 17.856], [0.6, 1.069, 20.676], [0.648, 0.804, 22.782], [5.902, 2.215, 22.296], [5.759, 7.946, 20.238], [2.396, 7.469, 22.298], [5.998, 9.508, 18.858], [4.15, 6.053, 22.778], [7.46, 6.472, 20.514], [4.152, 7.419, 24.252], [6.217, 4.143, 18.652], [9.399, 10.189, 22.49], [4.151, 4.612, 24.305], [4.201, 1.181, 20.636], [5.901, 10.187, 22.49], [6.069, 2.655, 20.281], [7.649, 1.197, 20.453], [7.51, 8.961, 20.748], [0.65, 2.172, 24.257], [9.561, 6.436, 19.067], [7.643, 10.661, 18.105], [2.4, 3.466, 23.882], [0.167, 5.439, 16.996], [7.649, 9.863, 24.307], [0.647, 9.864, 24.308], [9.706, 7.751, 15.242], [2.271, 0.828, 18.84], [2.342, 7.589, 20.18], [2.399, 8.717, 23.884], [4.151, 9.861, 24.306], [0.65, 4.615, 24.31], [7.852, 3.728, 20.515], [7.65, 2.172, 24.256], [0.577, 8.853, 20.393], [4.149, 2.17, 24.251], [2.4, 4.939, 22.493], [9.4, 2.218, 22.3], [5.901, 8.715, 23.88], [9.399, 8.716, 23.88], [4.754, 4.403, 16.653], [7.829, 2.015, 17.063], [9.876, 7.386, 17.175], [5.247, 7.168, 15.562], [9.396, 3.785, 18.461], [3.777, 9.354, 17.314], [3.037, 0.431, 15.654], [1.503, 10.458, 16.198], [6.537, 5.766, 15.421], [4.018, 1.336, 16.874], [2.508, 6.312, 18.61], [2.672, 1.671, 14.501], [5.179, 2.439, 14.91], [9.72, 5.177, 14.58], [5.506, 6.925, 18.439], [0.625, 10.172, 18.852], [6.885, 9.794, 16.522], [0.227, 3.762, 13.616], [8.004, 5.968, 17.018], [7.893, 5.195, 19.043], [-0.117, 2.78, 15.253], [6.015, 2.832, 16.864], [5.042, 4.985, 13.962], [3.846, 9.75, 14.75], [3.77, 3.055, 12.591], [7.63, 6.583, 13.989], [4.055, 3.617, 14.278]]}, "run_times": ["melt and quench of 2 cells with the learned potential PET-MAD, 64 runs (171 atoms): 4,347 to 7,940 s each on 4 vCPUs (AMD EPYC).", "r²SCAN relaxation, 126 runs (171 atoms): 133 to 1,594 s each on 16 vCPUs (AMD EPYC, Intel Xeon).", "HSE06 single point, 4 runs (171 atoms): 742 to 1,314 s each on 16 vCPUs (AMD EPYC)."]}